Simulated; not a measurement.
{"step": "MoOCl4* → MoOCl3* + Cl*", "covered_by": "H*, 20 in the cell, or 14.8 a nm²", "face": "Mo₃Si(110)", "about": "Part of a network of reactions for the thermal atomic layer deposition of Mo3Si on itself. The slab was cut from the crystal at rev-vdW-DF2's lattice (a = 4.891 Å), and is 6.7 Å thick, with its lowest 44% of atoms held and Si outermost. In rev-vdW-DF2 it had the lowest surface energy of 15 endings of 5 low-index faces that aren't polar, each in its smallest cell, at chemical potentials midway between those of the film's equilibria with its two neighbouring solids. In rev-vdW-DF2's tests of this slab with Cl, CO and an adatom, a finer k-mesh than the energies' moved an energy of adsorption by up to 0.008 eV (0.5%), a wider cell (where the site was the same) by 0.005 eV (0.3%), and more held layers by 0.05 eV (3.1%), where the percentages are of those energies' mean size.", "method": "Plane-wave PAW DFT in our DFT code. rev-vdW-DF2 made the structures and vibrations, from starts that learned potentials proposed, and r²SCAN+rVV10, optB88-vdW and RPBE are single points on those structures. optB88-vdW is close kin to rev-vdW-DF2, so their agreement shows little. RPBE has no dispersion, so it binds large fragments too weakly, to the slab and to each other. A star marks what is adsorbed. Energies are electronic, with no zero-point energy unless they say so. PET-MAD ran with D3 dispersion. The slab is Mo48Si24, with its lowest 32 atoms held, in a cell of 1.35 nm² by 25 Å, with a dipole correction. Its k-mesh is 2×2 shifted for structures and 3×3 shifted for energies, which are extrapolated from a Gaussian smearing of 0.2 eV. Each energy had a search for lower electronic states. rev-vdW-DF2's also tested for a magnet, and the other methods have spin only where it found one. In a bond or a structure the slab's atoms are marked (s) and the layer's (l), and z is from the slab's highest atom under the layer alone. Atoms count as bonded within 1.22 times the sum of their covalent radii plus 0.1 Å, and hollows of different stacking aren't told apart. Wavenumbers are with the slab held still, so by the reduced mass the stretch of a bond to one of its atoms is too low, by up to about half where that atom is much the lighter. The layer is held still too, so the stretch of a heavy atom's bond to one of its light atoms can be several times too low. The layer's copies are spectators, and whatever the equation names is added to them. Every structure has that same count, which stay whole on the slab but are arranged anew, and its energy is taken against the layer alone, as its own search arranged it, which needn't be the lowest way. What is added can squeeze the spectators into the rest of a small cell, which can cost more than on a wide face at this coverage. Only a metal atom that is added, bare or in a complex, may bond to spectators, and not if one of its ligands is their like. Any other bond to one counts as another species, and so as another step. Whether such a layer would form, or last at a process's temperature, isn't tested here. Each reactant and product is at its lowest found, in a cell of its own with the whole layer. But MoOCl4* was sought by landing the free molecule, so a lower form may lie behind a barrier. A path may pass through such a form, and the values still count from the given one.", "the_layer_alone_in_rev-vdW-DF2": {"copies_by_their_bonds": {"H to 1 Mo": 8, "H to 3 Mo": 7, "H to 1 Si": 4, "H to 1 Mo and 1 Si": 1}}, "search": "The learned potential PET-MAD began 18 scans and 40 guesses with the bonds half made, tried tops in 64 further arrangements of the spectators, and refined the lowest. DFT tried 3 of its lowest paths, and a lower one may exist. Moves between sites, of the spectators too, are taken to be faster than the step.", "known_errors": ["Against 15 barriers of small molecules on Ru, Rh, Ir and NiAl, derived from measurements (three are those of functionals that match molecular beams, one of them RPBE), the mean absolute error was 0.41 eV (46% of the mean size) in rev-vdW-DF2, 0.50 (55%) in r²SCAN+rVV10, 0.35 (39%) in optB88-vdW and 0.16 (18%) in RPBE. On average rev-vdW-DF2 put the 7 from the gas 0.56 eV (77%) too low, the 5 splittings on the surface 0.29 eV (31%) too low and the 3 recombinations 0.28 eV (22%) too high. In rev-vdW-DF2, 29 differences between them of over 0.2 eV (0.87 on average) were 58% off, and 86% had the right sign. So rev-vdW-DF2 missed our pass mark (0.2 eV and 25%, with differences under 50% off and 85% right in sign). RPBE met it. Trends between faces are barely tested. No measured case had a halogen, a precursor or a large ligand, or was on Mo or a silicide.", "In all 26 whole reactions that were checked against tabulated enthalpies (of metal halides, carbonyls and RuO₄), all four methods put the way from the gaseous precursor to the film too far uphill, by a mean 1.6 to 1.9 eV a molecule (47% to 57% of the mean size). Their spread doesn't show this error, and how it's shared among the steps is unknown.", "That check is of clean faces. Among spectators only two values were checked, water's binding among O on Ru and CO's barrier to burning among O on Rh (with 0.44 of a layer, against the measured 0.5), and the mean absolute error was 0.18 eV (20% of the mean size) in rev-vdW-DF2, 0.33 (37%) in r²SCAN+rVV10, 0.18 (21%) in optB88-vdW and 0.27 (30%) in RPBE. These are too few for a pass.", "A lower arrangement may exist. A fragment that is no step's reactant has seldom had such a start.", "Of 161 random states and tops on covered faces, a search twice as long from another seed found one lower by over 0.1 eV for 29 (18%), by 1.12 eV at most, and only a higher one for 25. It found one for 1 of the 2 that had none.", "In 14 random cases with no spin in the narrower cells, VASP's r²SCAN+rVV10 gave the saddles' heights over their two ends within 0.008 eV of this program's on average (1.0% of their mean size), and 0.04 eV at worst."], "outcome": "The top is a saddle that was converged on DFT's forces, with a negative curvature along its mode. DFT relaxations from its two sides gave the structures before and after it. Those could stop at 0.05 eV/Å, so either may be a shelf and no true minimum.", "top_above_the_reactants_eV": {"covered": {"rev-vdW-DF2": 0.15, "r²SCAN+rVV10": 0.14, "optB88-vdW": 0.19, "RPBE": 0.13, "range": "0.06 eV, 39% of their mean size (0.05 eV without RPBE)"}, "clean": {"rev-vdW-DF2": 0.08, "r²SCAN+rVV10": 0.06, "optB88-vdW": 0.05, "RPBE": 0.01}}, "top_above_the_free_molecule_eV": {"covered": {"rev-vdW-DF2": -2.82, "r²SCAN+rVV10": -3.42, "optB88-vdW": -2.68, "RPBE": -0.96, "range": "2.46 eV, 100% of their mean size (0.74 eV without RPBE)", "signs": "agree"}, "clean": {"rev-vdW-DF2": -3.41, "r²SCAN+rVV10": -3.62, "optB88-vdW": -3.44, "RPBE": -1.62}}, "rise_of_the_top_from_the_clean_face_eV": {"rev-vdW-DF2": 0.59, "r²SCAN+rVV10": 0.2, "optB88-vdW": 0.76, "RPBE": 0.66, "range": "0.56 eV, 101% of their mean size (0.56 eV without RPBE)", "signs": "agree"}, "rates": {"about": "By transition-state theory, at kT/h over the highest in free energy of the top and the two sides, with no tunnelling, diffusion or count of equivalent paths. Where two fragments meet, a constant is per site, and is to be multiplied by both coverages. The adsorbate's atoms vibrate harmonically on a rigid slab, with imaginary modes and those under 50 cm⁻¹ raised to that, which understates the entropy of what is loosely bound. They leave out the layer's own vibrations and the entropy of its arrangements. The products apart have no energy here, so no rise to them is counted.", "°C": [200, 300, 400], "forward": {"rev-vdW-DF2_zero_point_change_to_the_top_eV": -0.01, "rev-vdW-DF2_prefactor_over_the_top_at_300_°C_per_s": "3.5e+12", "log10_rate_constant_per_s": {"rev-vdW-DF2": [11.0, 11.3, 11.5], "r²SCAN+rVV10": [11.1, 11.4, 11.6], "optB88-vdW": [10.5, 10.9, 11.2], "RPBE": [11.2, 11.5, 11.6], "range": [0.7, 0.6, 0.4], "range_without_RPBE": [0.6, 0.5, 0.4]}}, "from_the_gas": {"about": "Of an ideal gas that is trapped at every collision, and then either leaves or takes this step, on 15 sites a nm². It assumes a free way to where the path begins, which may be a ready hole in the layer, so the real chance may be orders of magnitude lower.", "collisions_per_site_and_s_at_10_Pa": [5100.0, 4600.0, 4300.0], "log10_chance_per_collision_if_the_way_in_is_free": {"rev-vdW-DF2": [0.0, 0.0, 0.0], "r²SCAN+rVV10": [0.0, 0.0, 0.0], "optB88-vdW": [0.0, 0.0, 0.0], "RPBE": [0.0, 0.0, 0.0], "range": [0.0, 0.0, 0.0], "range_without_RPBE": [0.0, 0.0, 0.0]}}}, "in_rev-vdW-DF2": {"apart": {"MoOCl4*": "Mo to 2 Mo and 2 Si; Cl to 1 Mo (×2); Cl to 1 Si; O to 1 Mo and 1 Si"}, "along_the_path": {"before": {"eV_against_the_top_on_the_structures_mesh": -0.07, "parting_Mo1–Cl3_Å": 2.67, "bonded": "Mo to 2 Mo and 2 Si; Cl to 1 Mo (×2); Cl to 1 Si; O to 1 Mo and 1 Si"}, "top": {"eV_against_the_top_on_the_structures_mesh": 0.0, "parting_Mo1–Cl3_Å": 3.32, "bonded": "Mo to 2 Mo and 1 Si; Cl to 1 Mo (×2); Cl to 1 Si; O to 1 Mo and 1 Si"}, "after": {"eV_against_the_top_on_the_structures_mesh": 0.0, "parting_Mo1–Cl3_Å": 3.52, "bonded": "Mo to 2 Mo and 1 Si; Cl to 1 Mo (×2); Cl to 1 Si; O to 1 Mo and 1 Si"}}, "at_the_top": {"bonds_to_the_slab_Å": {"Mo1–Si(s)": [2.43], "Mo1–Mo(s)": [2.52, 3.22], "Cl2–Mo(s)": [2.59], "Cl3–Si(s)": [2.13], "Cl4–Mo(s)": [2.53], "O6–Si(s)": [1.67], "O6–Mo(s)": [2.22]}, "own_bonds_Å": {"Mo1–Cl2": 2.42, "Mo1–Cl4": 2.45, "Mo1–Cl5": 2.33, "Mo1–O6": 2.16}, "bader_charge_e": -2.3, "bader_charges_e": {"Mo1": 1.25, "Cl2": -0.52, "Cl3": -0.71, "Cl4": -0.49, "Cl5": -0.49, "O6": -1.35}, "work_function_eV": {"the_layer_alone": 5.22, "with_it": 5.56}, "wavenumbers_cm-1": "37 72 75 93 102 114 127 161 175 199 227 268 289 300 327 349 381 623", "to_the_nearest_spectators_Å": ["O6–H(l) 2.33", "O6–H(l) 2.67", "Cl4–H(l) 2.83"], "structure_Å": "Mo1 0.00 0.00 1.42; Cl2 -1.05 2.12 1.92; Cl3 -3.20 -0.75 1.86; Cl4 2.41 -0.39 1.67; Cl5 -0.16 -0.70 3.64; O6 0.14 -2.09 0.87; Mo(s) -0.59 -0.90 -0.85; Mo(s) -1.39 2.04 -0.64; Si(s) 1.02 1.29 -0.37; Si(s) -2.95 0.00 -0.12; Mo(s) 2.64 -0.63 -0.83; Si(s) 1.15 -2.80 -0.24; H(l) -1.71 -2.51 -0.49; H(l) 2.43 -3.45 0.76; H(l) 3.78 0.90 -0.44"}}, "doubts": ["The barrier to getting through the layer from the gas has no estimate here, and may be what limits this step.", "Some of these results are doubtful; see the notes after them."], "notes_on_the_results": {"doubts": ["On PET-MAD 6 of 56 starts of MoOCl4* broke up, so it may split where it reaches the slab, as most of those starts put it in a ready hole in the layer. Its state is only the lowest that stayed whole.", "On a rigid slab the saddle has no imaginary mode, so its lowest one is left out of the rates."]}, "run_times": ["a search for a fragment's layers with the learned potential PET-MAD (104 atoms): 1,509 s on 16 vCPUs (AMD EPYC).", "anneals by molecular dynamics, and relaxations with a learned potential, and not DFT (92 atoms): 93 s on one shared H100.", "relaxations with a learned potential, and not DFT (92 atoms): 1 s on one shared H100.", "rev-vdW-DF2 relaxation of a slab in our DFT code, 5 runs (92 atoms): 74 to 196 s each on 16 vCPUs (AMD EPYC).", "rev-vdW-DF2 single point on a slab in our DFT code, with a search for lower electronic states, 4 runs (92 to 98 atoms): 45 to 1,014 s each on 16 vCPUs (AMD EPYC, Intel Xeon).", "a search for a fragment's poses with the learned potential PET-MAD (78 atoms): 909 s on 16 vCPUs (AMD EPYC).", "a search for a step's saddles with the learned potential PET-MAD, 2 runs (78 to 98 atoms): 491 to 1,376 s each on 16 vCPUs (AMD EPYC, Intel Xeon).", "a search for a fragment's poses among spectators with the learned potential PET-MAD (98 atoms): 905 s on 16 vCPUs (Intel Xeon).", "rev-vdW-DF2 search for a saddle and its ends in our DFT code, with the learned potential PET-MAD choosing the steps (98 atoms): 787 s on 16 vCPUs (AMD EPYC).", "r²SCAN+rVV10 single point on a slab in our DFT code, with a search for lower electronic states, 2 runs (92 to 98 atoms): 153 to 319 s each on 16 vCPUs (AMD EPYC, Intel Xeon).", "optB88-vdW single point on a slab in our DFT code, with a search for lower electronic states, 2 runs (92 to 98 atoms): 59 to 181 s each on 16 vCPUs (AMD EPYC, Intel Xeon).", "RPBE single point on a slab in our DFT code, with a search for lower electronic states, 2 runs (92 to 98 atoms): 49 to 71 s each on 16 vCPUs (AMD EPYC, Intel Xeon).", "rev-vdW-DF2 force constants of an adsorbate by finite differences in our DFT code (98 atoms): 498 s on 16 vCPUs (AMD EPYC)."]}